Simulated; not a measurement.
{"formula": "La2MnAgAs2O2", "space_group": "P-4m2", "property": "band gap", "method": {"name": "HSE06, without phonons or spin–orbit coupling", "program": "dft", "known_error": "In our tests HSE06 and r²SCAN disagreed on which magnets are half-metals, as on Co₂MnSi and Co₂FeSi, and we have no test of one spin's gap against measurement."}, "notes": ["HSE06 exaggerates a metal's splitting of the spins, and can make a half-metal of one that really has no such gap, or no moments.", "The calculation keeps the crystal's symmetry, so it could miss a gap that needs orbitals or charges to order, or atoms to pair.", "The remaining notes are on the crystal's structure and ground state.", "r²SCAN can give a metal moments that are too large, or that the real one lacks, and can choose the wrong order."], "structure": {"cell": {"a": 4.142, "c": 9.135}, "sites": [["La", "2g", 0, 0.5, 0.3696], ["Mn", "1a", 0, 0, 0], ["Ag", "1b", 0.5, 0.5, 0], ["As", "2g", 0, 0.5, 0.8268], ["O", "1c", 0.5, 0.5, 0.5], ["O", "1d", 0, 0, 0.5]], "relaxed_in": "r²SCAN", "starting_structure": "a calculated one from the Open Quantum Materials Database"}, "values": {"band_gap_eV": 0.0, "gap_of_one_spin_eV": 1.88}, "ground_state": {"method": "r²SCAN", "program": "dft", "energy_above_hull_meV_per_atom": 36, "band_gap_eV": 0.0, "magnetic_order": "ferromagnetic"}, "notes_on_the_results": {"notes": ["It is a half-metal in HSE06: the minority spin has a gap of 1.88 eV, with the Fermi level about 0.2 eV above the gap's lower edge.", "In r²SCAN it is a half-metal too."]}, "run_times": {"this_property": ["HSE06 single point with band energies, 2 runs (8 atoms, 147 k-points, bands at 6 k-points, spin-polarised): 4.5 to 4.7 min each on 16 vCPUs (AMD EPYC).", "PBEsol+U single point, 2 runs (8 atoms, 16 k-points, spin-polarised): 7 to 8 s each on 4 vCPUs (AMD EPYC).", "PBEsol+U search for the lowest filling of the orbitals (8 atoms, 16 k-points, spin-polarised, light settings): 6 s on 4 vCPUs (AMD EPYC).", "Together these used 2.5 vCPU-hours."]}}